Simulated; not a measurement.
{"formula": "Bi2O2(SeO4)", "space_group": "Ccce", "property": "point defect", "of": {"defect": "N on O's site", "site": ["O", "16i", 0.1569, 0.1803, 0.4063]}, "method": {"name": "HSE06 supercell at one k-point, with the atoms held where r²SCAN left them after a search in PBEsol, and corrected for its size", "program": "VASP 6.6.1, with our DFT code for the band gap and the permittivities, and pydefect 0.10.1 for the correction"}, "notes": ["In such a compound of Bi, HSE06's gap may be too wide as well as too narrow, and the levels' depths err with it.", "The remaining notes are on the crystal's structure and ground state.", "With spin–orbit coupling a gap in r²SCAN is usually too narrow, so it needn't be nearer the real one than the gap without."], "caution": "Some of these results are doubtful; see the notes after them.", "values": {"host_band_gap_eV": 3.53, "stable_charges": [3, -1], "further_charges_may_be_stable": true, "transition_levels": [{"charges": "+3/-1", "above_valence_band_eV": 1.95, "below_conduction_band_eV": 1.58}]}, "structure": {"origin_choice": 2, "cell": {"a": 5.727, "b": 15.221, "c": 5.746}, "sites": [["Bi", "8f", 0, 0.5788, 0.25], ["Se", "4a", 0, 0.25, 0.25], ["O", "8h", 0.25, 0, 0.0116], ["O", "16i", 0.1569, 0.1803, 0.4063]], "relaxed_in": "r²SCAN", "starting_structure": "a guess, made by putting other elements into another crystal's structure, and relaxing or resizing it with learned potentials"}, "ground_state": {"method": "r²SCAN", "program": "our DFT code", "energy_above_hull_meV_per_atom": 9, "magnetic_order": "none"}, "notes_on_the_results": {"notes": ["Charges from +3 to −1 were calculated, in a supercell of 72 atoms whose images lie 10.0 Å apart. There, at one mean-value k-point, away from Γ, VASP relaxed 17 defect structures with PBEsol, and then, with r²SCAN, the best at each charge that the defect held. A relaxation stops, often at its first step in the second functional, once it is predicted to gain under 4 meV more in the first or 8 meV in the second, and that gain is counted. One that runs out of steps may have up to 50 meV left. The size correction (after Kumagai and Oba) uses a static permittivity of 23 to 63 by axis. Of two sites it is on the one that is lowest at a charge of −1, by 0.27 eV in PBEsol. Its other charges were started only there, and on another site its levels may differ.", "VASP then ran HSE06 on five of the defect's structures and on the perfect cell, with the atoms held. Those are the states that were stable in r²SCAN or might become so, and the hybrid hasn't tested any other charge. The valence-band top is the perfect cell's highest level, moved by r²SCAN's step from its k-point to the true top, and the gap of 3.5 eV is HSE06's by our DFT code. These values leave out spin–orbit coupling, which narrows the ground state's gap by 0.48 eV.", "As the Fermi level rises through the gap, the defect's charge goes from +3 to −1. (+3/−1) lies 1.95 eV above the valence-band top and 1.58 eV below the conduction-band bottom. It takes more than one electron at once (negative U), and there the charge +2 lies 0.12 eV higher, +1 lies 0.05 eV higher and 0 lies 0.86 eV higher.", "Counting from the valence-band top, the study from r²SCAN's energies, in the same gap, has (+3/−1) at 1.86 eV.", "At a charge of −1, it has 1 Se at 1.70 Å, where O had 1 Se at 1.65 Å. At a charge of +3, it has 2 O at 1.22 to 1.34 Å, where O had 1 Se at 1.65 Å (of which 1 Se is now 3.21 Å away), and lies 1.4 Å off the site, and one O atom has moved 2.0 Å off its site.", "At a charge of +3, HSE06 leaves a force of 1.3 eV/Å, net of any in the perfect cell, on an atom, so that state might gain up to some tenths of an eV by relaxing.", "No charge more positive than +3 was calculated, though it may reach one, so a level may be missing. Only the nearest neighbours are listed, so longer bonds may be left out.", "The remaining notes are on the crystal's structure and ground state.", "Without spin–orbit coupling, a wide gap in r²SCAN of an oxide of Bi is typically within about 10% of the measured edge of absorption."], "on_the_method": {"known_error": "Only two deep acceptors' levels were checked, which were 0.06 and 0.13 eV deeper than measured."}}, "run_times": {"this_property": ["Our DFT code, r²SCAN single point, 2 runs (18 atoms): 10 s (36 k-points) and 22 s (160 k-points) on 4 vCPUs (AMD EPYC).", "Our DFT code, HSE06 single point with band energies (18 atoms, 36 k-points, bands at 3 k-points): 70 s on 16 vCPUs (AMD EPYC).", "Our DFT code, r²SCAN single point with band energies (18 atoms, 72 k-points, bands at 4 k-points): 17 s on 4 vCPUs (AMD EPYC).", "Our DFT code, r²SCAN DFPT Γ-point phonons, permittivity and Born charges with their ground state (18 atoms, 75 k-points, further k-points of its own for the field's response): 56 s on 16 vCPUs (AMD EPYC).", "pydefect, finite-size charge corrections, 23 runs: 2 to 3 s each on 4 vCPUs (AMD EPYC), summing to 51 s.", "Its runs, timed or not, include those on the perfect crystal, and the semilocal search for the defect's structures."]}}